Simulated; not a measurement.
{"formula": "Be3Al2Si6O18", "space_group": "P6/mcc", "property": "relaxed structure and ground state", "method": {"name": "vdW-DF2", "program": "VASP 6.6.1", "in_general": "The crystal is relaxed with density functional theory in VASP, a plane-wave PAW code, using vdW-DF2, a nonlocal van der Waals functional, with spin. DFT starts from a learned potential's guess (PET-MAD or PET-OMat) where that lies near the starting structure, and from the starting structure too where the guess goes far. A few collinear magnetic orders are tried wherever a moment survives, and the relaxation keeps the starting symmetry unless such an order lowers it. All this is at 0 K, for perfectly ordered crystals, without zero-point energy, spin–orbit coupling or a Hubbard U. VASP gives the energies, forces and stresses, and our own optimiser moves the atoms and the cell, with the stress corrected for the finite cutoff."}, "values": {"volume_Å3_per_atom": 12.21, "density_g_per_cm3": 2.52, "formation_energy_eV_per_atom": -3.049, "band_gap_eV": 4.84, "least_direct_gap_eV": 4.9, "magnetic_order": "none"}, "structure": {"cell": {"a": 9.376, "c": 9.299}, "sites": [["Be", "6f", 0.5, 0, 0.25], ["Al", "4c", "1/3", "2/3", 0.25], ["Si", "12l", 0.1149, 0.3861, 0], ["O", "12l", 0.0736, 0.7649, 0], ["O", "24m", 0.1444, 0.4977, 0.1455]], "relaxed_in": "vdW-DF2", "starting_structure": "a measured one from the Crystallography Open Database", "before_relaxation": {"space_group": "P6/mcc", "cell": {"a": 9.208, "c": 9.188}, "sites": [["Be", "6f", 0.5, 0, 0.25], ["Al", "4c", "1/3", "2/3", 0.25], ["Si", "12l", 0.1159, 0.3876, 0], ["O", "12l", 0.0734, 0.7631, 0], ["O", "24m", 0.1456, 0.4985, 0.1453]]}}, "measured": ["Measured at an unlisted temperature: a = 9.208 Å and c = 9.188 Å (Hazen et al., American Mineralogist 71, 977, 1986; COD 9001018). The relaxed volume is 4.9% larger. In the measured cell, the relaxed fractional coordinates put every atom within 0.02 Å of its measured place."], "notes_on_the_results": {"notes": ["Relaxed Be₃Al₂Si₆O₁₈: space group P6/mcc, 58 atoms in the primitive cell, 12.21 Å³ per atom, 2.52 g/cm³", "Neighbours: Be has 4 O at 1.67 Å [BeO₄, with angles of 91, 109 and 131°]. Al has 6 O at 1.95 Å [AlO₆ octahedron, angles 76 to 97°]. Si has 4 O (2 at 1.62 and 2 at 1.65 Å) [SiO₄ tetrahedron]. O1 has 2 Si at 1.62 Å (168° apart). O2 has 1 Si at 1.65 Å, 1 Be at 1.67 Å and 1 Al at 1.95 Å. The shortest Be–Al distance is 2.71 Å, Be–Si 2.98 Å, Si–Si 3.22 Å and Al–Si 3.34 Å.", "Formation energy: −3.049 eV per atom, from hcp Be (space group P6_3/mmc), fcc Al (space group Fm-3m), Si (space group Fd-3m) and O₂ molecules.", "Magnetism: no moments survive from a start with parallel spins.", "Band gap (vdW-DF2): 4.84 eV, indirect, from K to Γ. The least direct gap is 4.90 eV, at Γ."]}, "run_times": {"this_calculation": ["The learned potential PET-MAD, first guess at the structure, which DFT may not use (58 atoms): 14 s on 4 vCPUs (Intel Xeon).", "VASP, vdW-DF2 single point, 2 runs (58 atoms): 4.7 min (2×2×2 k-mesh, spin-polarised, light settings) and 5.0 min (4×4×4 k-mesh) on 32 vCPUs (Intel Xeon).", "The learned potential PET-OMat, finite-difference Hessian to precondition DFT's relaxation (58 atoms): 19 s on 4 vCPUs (AMD EPYC).", "VASP, vdW-DF2 relaxation (58 atoms, 2×2×2 k-mesh, 4 steps): 10 min on 32 vCPUs (Intel Xeon).", "VASP, vdW-DF2 single point with band energies (58 atoms, 3×3×3 k-mesh, bands at 66 k-points): 18 min on 32 vCPUs (Intel Xeon).", "Together these used 20 vCPU-hours."]}}